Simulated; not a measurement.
{"series": "Asymmetric tilt boundaries about [110] in RuAl (CsCl type)", "what_changes": "the angle, and with it the boundary's planes", "about": "These values are gathered from the members' own records, and the series may have further members that aren't given here. A pair of members is compared in the methods that have both. The methods disagree on it if two put it in opposite orders, each by more than any stated margin, and it's otherwise too close to tell if one is within that margin. Signs are counted likewise. A percentage is null where the mean size is within the margin. Agreement between methods doesn't show that they're right.", "quantities": [{"quantity": "the specific resistance at 300 K, in fΩ m²", "methods_and_checks": ["Plane-wave DFT, of one flat boundary in a small repeat, which r²SCAN relaxed from learned potentials' proposals. A resistance is from the Landauer transmission, and leaves out the perfect crystals' ballistic one. We found no usable measurement of the resistance of a boundary or fault in such a compound. On elemental metals' clean boundaries this method missed its lab check, as in earlier studies, since real polycrystals resisted up to several times as much. These energies haven't been compared with measurements."], "members": [{"member": "asymmetric 12.7° tilt boundary about [110], (-6 6 7)/(-7 7 5)", "note": "In r²SCAN another form, within 0.03 J/m² of this one, resists 24% more. In r²SCAN, PBEsol and LAK: a crystal's potential in the slab strays from its bulk's by over 0.15 eV somewhere, so the slab may be too short.", "r²SCAN": 0.705, "PBEsol": 0.686, "LAK": 0.733}, {"member": "asymmetric 24.7° tilt boundary about [110], (-6 6 5)/(-7 7 1)", "r²SCAN": 1.14, "PBEsol": 1.09, "LAK": 1.21}, {"member": "asymmetric 34.3° tilt boundary about [110], (-6 6 5)/(1 -1 -3)", "r²SCAN": 1.44, "PBEsol": 1.37, "LAK": 1.53}, {"member": "asymmetric 45.0° tilt boundary about [110], (-2 2 7)/(-5 5 3)", "note": "Fewer than two of the independent searches ended on a form that r²SCAN puts within 0.03 J/m² of this one, so a lower one may well exist.", "r²SCAN": 1.43, "PBEsol": 1.38, "LAK": 1.49}, {"member": "asymmetric 55.9° tilt boundary about [110], (-1 1 11)/(-7 7 5)", "note": "In r²SCAN another form, within 0.04 J/m² of this one, resists 6% more.", "r²SCAN": 1.19, "PBEsol": 1.13, "LAK": 1.27}, {"member": "asymmetric 70.5° tilt boundary about [110], (0 0 1)/(-2 2 1)", "note": "Moments lower the cell by 0.03 eV in r²SCAN (with up to 0.6 μB). Not every method gains by them, so they may be a functional's error. The energy takes that state, unrelaxed, but the structure and the resistance are those of the higher state without spin.", "r²SCAN": 1.74, "PBEsol": 1.67, "LAK": 1.83}, {"member": "asymmetric 78.6° tilt boundary about [110], (0 0 1)/(-7 7 2)", "note": "In r²SCAN another form, within 0.01 J/m² of this one, resists 10% less. In PBEsol: a crystal's potential in the slab strays from its bulk's by over 0.15 eV somewhere, so the slab may be too short.", "r²SCAN": 1.51, "PBEsol": 1.44, "LAK": 1.59}, {"member": "asymmetric 90.0° tilt boundary about [110], (-1 1 0)/(0 0 -1)", "note": "Moments lower the cell by 0.10 eV in r²SCAN (with up to 0.7 μB). Not every method gains by them, so they may be a functional's error. The energy takes that state, unrelaxed, but the structure and the resistance are those of the higher state without spin.", "r²SCAN": 1.93, "PBEsol": 1.87, "LAK": 2.0}], "agreement": {"margin": 0.06, "all methods": {"on_each_member's_sign": {"agree": 8, "disagree": 0}, "on_each_pair's_order": {"agree": 24, "disagree": 0, "too_close_to_tell": 4}}, "PBEsol against r²SCAN": {"on_each_member's_sign": {"agree": 8, "disagree": 0}, "on_each_pair's_order": {"agree": 25, "disagree": 0, "too_close_to_tell": 3}, "mean_difference": -0.0561, "mean_absolute_difference_as_percent_of_the_mean_size": 4.1, "mean_absolute_difference_in_changes_between_members_as_percent_of_their_mean_size": 4.1}, "LAK against r²SCAN": {"on_each_member's_sign": {"agree": 8, "disagree": 0}, "on_each_pair's_order": {"agree": 25, "disagree": 0, "too_close_to_tell": 3}, "mean_difference": 0.071, "mean_absolute_difference_as_percent_of_the_mean_size": 5.1, "mean_absolute_difference_in_changes_between_members_as_percent_of_their_mean_size": 5.0}}}, {"quantity": "the energy, in J/m²", "methods_and_checks": ["Plane-wave DFT, of one flat boundary in a small repeat, which r²SCAN relaxed from learned potentials' proposals. A resistance is from the Landauer transmission, and leaves out the perfect crystals' ballistic one. We found no usable measurement of the resistance of a boundary or fault in such a compound. On elemental metals' clean boundaries this method missed its lab check, as in earlier studies, since real polycrystals resisted up to several times as much. These energies haven't been compared with measurements."], "members": [{"member": "asymmetric 12.7° tilt boundary about [110], (-6 6 7)/(-7 7 5)", "note": "In r²SCAN another form, within 0.03 J/m² of this one, resists 24% more. In r²SCAN, PBEsol and LAK: a crystal's potential in the slab strays from its bulk's by over 0.15 eV somewhere, so the slab may be too short.", "r²SCAN": 1.38, "PBEsol": 1.39, "RPBE": 1.25}, {"member": "asymmetric 24.7° tilt boundary about [110], (-6 6 5)/(-7 7 1)", "r²SCAN": 1.69, "PBEsol": 1.69, "RPBE": 1.51}, {"member": "asymmetric 34.3° tilt boundary about [110], (-6 6 5)/(1 -1 -3)", "r²SCAN": 1.76, "PBEsol": 1.8, "RPBE": 1.6}, {"member": "asymmetric 45.0° tilt boundary about [110], (-2 2 7)/(-5 5 3)", "note": "Fewer than two of the independent searches ended on a form that r²SCAN puts within 0.03 J/m² of this one, so a lower one may well exist.", "r²SCAN": 1.78, "PBEsol": 1.81, "RPBE": 1.61}, {"member": "asymmetric 55.9° tilt boundary about [110], (-1 1 11)/(-7 7 5)", "note": "In r²SCAN another form, within 0.04 J/m² of this one, resists 6% more.", "r²SCAN": 1.7, "PBEsol": 1.69, "RPBE": 1.51}, {"member": "asymmetric 70.5° tilt boundary about [110], (0 0 1)/(-2 2 1)", "note": "Moments lower the cell by 0.03 eV in r²SCAN (with up to 0.6 μB). Not every method gains by them, so they may be a functional's error. The energy takes that state, unrelaxed, but the structure and the resistance are those of the higher state without spin.", "r²SCAN": 1.27, "PBEsol": 1.25, "RPBE": 1.14}, {"member": "asymmetric 78.6° tilt boundary about [110], (0 0 1)/(-7 7 2)", "note": "In r²SCAN another form, within 0.01 J/m² of this one, resists 10% less. In PBEsol: a crystal's potential in the slab strays from its bulk's by over 0.15 eV somewhere, so the slab may be too short.", "r²SCAN": 1.69, "PBEsol": 1.68, "RPBE": 1.51}, {"member": "asymmetric 90.0° tilt boundary about [110], (-1 1 0)/(0 0 -1)", "note": "Moments lower the cell by 0.10 eV in r²SCAN (with up to 0.7 μB). Not every method gains by them, so they may be a functional's error. The energy takes that state, unrelaxed, but the structure and the resistance are those of the higher state without spin.", "r²SCAN": 1.55, "PBEsol": 1.57, "RPBE": 1.41}], "agreement": {"margin": 0.03, "all methods": {"on_each_member's_sign": {"agree": 8, "disagree": 0}, "on_each_pair's_order": {"agree": 24, "disagree": 0, "too_close_to_tell": 4}}, "PBEsol against r²SCAN": {"on_each_member's_sign": {"agree": 8, "disagree": 0}, "on_each_pair's_order": {"agree": 24, "disagree": 0, "too_close_to_tell": 4}, "mean_difference": 0.0075, "mean_absolute_difference_as_percent_of_the_mean_size": 1.1, "mean_absolute_difference_in_changes_between_members_as_percent_of_their_mean_size": 12.2}, "RPBE against r²SCAN": {"on_each_member's_sign": {"agree": 8, "disagree": 0}, "on_each_pair's_order": {"agree": 24, "disagree": 0, "too_close_to_tell": 4}, "mean_difference": -0.16, "mean_absolute_difference_as_percent_of_the_mean_size": 10.0, "mean_absolute_difference_in_changes_between_members_as_percent_of_their_mean_size": 13.5}}}]}